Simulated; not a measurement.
{"formula": "Sc3TiCo8", "space_group": "R3m", "property": "relaxed structure and formation energy", "method": {"name": "r²SCAN", "program": "dft", "known_error": "On magnetic metals in our tests, it missed measured formation enthalpies by 0.08 eV per atom and volumes by 2% on average. Its competing phases and elements may have used any of our builds. Put on one zero, their energies agreed within 0.13 meV per atom in nine of ten, but about one magnetic run in fifty ended in another state."}, "notes": ["A learned potential took the relaxation's first steps, and DFT finished it. No distortion of lower symmetry was looked for, except any that an order of spins or orbitals brings, so the crystal may be unstable against one.", "The hull is built from a list of measured and predicted phases of these elements, in the same method. Most of those were relaxed by a learned potential and then loosely by DFT, which in a few left the potential's cell as it was.", "In our tests the cohesive energies of 22 transition metals missed by 0.4 eV per atom on average, and a compound carries its elements' errors in proportion.", "The states at the Fermi level are averaged over about 0.1 eV.", "A label such as Sc1 counts that element's sites, in the structure's order.", "The formation energy is relative to hcp Sc (ferromagnetic in r²SCAN, unlike the real metal; the moments lower that metal by about 40 meV per Sc atom), ω-Ti (lower in r²SCAN than its usual form) and ferromagnetic fcc Co (lower in r²SCAN than its usual form).", "Our list of phases has no other structure of this formula, so none was compared.", "r²SCAN puts the magnetic metals Cr, Fe and Co too low in energy beside many of their compounds, so one that has been made can seem unstable, most of all where that element is among its competing phases. In our tests, the formation energies of CoSb, Co₂P, Zr₂Co, HfCo₂, FeGe, FeSi and Cr₃Si lay about 0.1 to 0.2 eV per atom above measured ones, but those of Pt's alloys with Cr or Fe (CrPt₃, FePt, FePt₃ and Fe₃Pt) lay about as far below.", "r²SCAN can give a metal moments that are too large, or that the real one lacks, and can choose the wrong order."], "structure": {"cell": {"a": 4.84, "c": 23.693}, "sites": [["Sc", "3a", 0, 0, 0], ["Sc", "3a", 0, 0, 0.1259], ["Sc", "3a", 0, 0, 0.5017], ["Ti", "3a", 0, 0, 0.6258], ["Co", "3a", 0, 0, 0.3133], ["Co", "3a", 0, 0, 0.8131], ["Co", "9b", 0.1656, 0.8344, 0.8979], ["Co", "9b", 0.1676, 0.8324, 0.3953]], "relaxed_in": "r²SCAN", "before_relaxation": {"source": "a calculated one from the Alexandria database", "space_group": "R3m", "cell": {"a": 4.833, "c": 23.655}, "sites": [["Sc", "3a", 0, 0, 0], ["Sc", "3a", 0, 0, 0.126], ["Sc", "3a", 0, 0, 0.5021], ["Ti", "3a", 0, 0, 0.626], ["Co", "3a", 0, 0, 0.3132], ["Co", "3a", 0, 0, 0.8134], ["Co", "9b", 0.1656, 0.8344, 0.8982], ["Co", "9b", 0.1678, 0.8322, 0.3953]]}}, "values": {"formation_energy_eV_per_atom": -0.253, "energy_above_hull_meV_per_atom": 21, "cohesive_energy_eV_per_atom": 4.8, "band_gap_eV": 0.0, "states_at_fermi_level_per_eV_per_atom": 0.97, "unenhanced_sommerfeld_coefficient_mJ_per_K2_per_mol_of_atoms": 2.29, "density_g_per_cm3": 6.78, "volume_Å3_per_atom": 13.35, "magnetic_order": "ferrimagnetic", "kind_of_order_is_decided_in_this_method": true, "net_moment_μB_per_formula_unit": 7.92, "dimensions_of_bonding": 3, "is_polar": true, "nearest_neighbours_Å": {"Co–Co": 2.4, "Sc–Co": 2.79, "Ti–Co": 2.8}, "neighbours": {"Sc1": "12 Co (3 at 2.79 and 9 at 2.83 Å), 3 Ti at 2.96 Å and 1 Sc at 2.98 Å", "Sc2": "12 Co (3 at 2.84 and 9 at 2.86 Å) and 4 Sc (3 at 2.97 and 1 at 2.98 Å)", "Sc3": "12 Co (9 at 2.84 and 3 at 2.89 Å), 1 Ti at 2.94 Å and 3 Sc at 2.97 Å", "Ti": "12 Co (3 at 2.80, 6 at 2.82 and 3 at 2.84 Å) and 4 Sc (1 at 2.94 and 3 at 2.96 Å)", "Co1": "6 Co at 2.40 Å, 3 Sc at 2.83 Å and 3 Ti at 2.84 Å [icosahedron]", "Co2": "6 Co at 2.44 Å and 6 Sc at 2.84 Å [icosahedron]", "Co3": "6 Co (3 at 2.40 and 3 at 2.44 Å), 4 Sc (1 at 2.79, 2 at 2.84 and 1 at 2.86 Å) and 2 Ti at 2.82 Å [icosahedron]", "Co4": "6 Co at 2.40 to 2.44 Å, 1 Ti at 2.80 Å and 5 Sc (2 at 2.83, 2 at 2.86 and 1 at 2.89 Å) [icosahedron]"}, "lowest_mixture_of_other_formulas": [{"formula": "ScCo2", "space_group": "Fd-3m", "share_of_atoms": 0.75, "formation_energy_eV_per_atom": -0.275, "structure_is_from": "the Materials Project"}, {"formula": "TiCo", "space_group": "Pm-3m", "share_of_atoms": 0.167, "formation_energy_eV_per_atom": -0.408, "structure_is_from": "the Materials Project"}, {"formula": "Co", "share_of_atoms": 0.083}], "energy_above_that_mixture_meV_per_atom": 21}, "notes_on_the_results": {"notes": ["The relaxed crystal is itself among the listed phases, one from Alexandria."]}, "run_times": {"relaxation_and_ground_state": ["The learned potential PET-OMat, first guess at the structure, which DFT may not use (12 atoms): 9 s on 4 vCPUs (AMD EPYC).", "r²SCAN single point, 2 runs (12 atoms, spin-polarised): 53 s (64 k-points) and 77 s (256 k-points, light settings) on 4 vCPUs (AMD EPYC).", "r²SCAN relaxation, 3 runs (12 atoms, spin-polarised): from 30 s (256 k-points, 6 steps) to 64 s (256 k-points, 7 steps) on 16 vCPUs (AMD EPYC), summing to 2.1 min.", "r²SCAN single point, 15 runs (12 atoms, 256 k-points, light settings): from 18 s to 94 s (spin-polarised) on 4 vCPUs (AMD EPYC), summing to 10 min.", "r²SCAN single point, 59 runs (spin-polarised): from 15 s (24 atoms, 128 k-points, light settings) to 5.0 min (12 atoms, 256 k-points, light settings) on 16 vCPUs (AMD EPYC), summing to 40 min.", "r²SCAN single point with band energies (12 atoms, 500 k-points, bands at 154 k-points, spin-polarised): 39 s on 16 vCPUs (AMD EPYC).", "Together these used 12 vCPU-hours."]}}